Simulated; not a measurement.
{"formula": "NaAl(SO4)2", "space_group": "C2/m", "property": "elastic stiffness", "method": {"name": "r²SCAN, from the stresses under strains of about 1% with the atoms relaxed, at 0 K", "program": "dft", "known_error": "In our tests of r²SCAN on semiconductors and insulators without moments, the bulk modulus was typically 6% from the measured one (167 crystals), and the shear modulus 4%, mostly too high (57)."}, "notes": ["The constants are the independent ones, in Voigt's notation, with x along a and y in the plane of a and b.", "The first three moduli are a polycrystal's, as Hill's means of Reuss's and Voigt's bounds, and they give the sound speeds and the Debye temperature. The hydrostatic bulk modulus is a single crystal's, in the limit of zero pressure. The minimum conductivity is Cahill's estimate of what vibrations alone would carry in the same solid fully disordered, at high temperature, and isn't the crystal's.", "An elastically stable crystal can still have unstable vibrations.", "The remaining notes are on the crystal's structure and ground state.", "The gap in r²SCAN is typically 20 to 30% too narrow, by our tests."], "caution": "Some of these results are doubtful; see the notes after them.", "structure": {"cell": {"a": 7.862, "b": 5.042, "c": 7.038, "beta": 92.43}, "sites": [["Na", "2a", 0, 0, 0], ["Al", "2c", 0, 0, 0.5], ["S", "4i", 0.3611, 0, 0.716], ["O", "4i", 0.2308, 0, 0.559], ["O", "4i", 0.2936, 0, 0.9027], ["O", "8j", 0.0295, 0.2605, 0.3074]], "relaxed_in": "r²SCAN", "starting_structure": "a calculated one from the Materials Project"}, "values": {"bulk_modulus_GPa": 51.1, "shear_modulus_GPa": 37.7, "young_modulus_GPa": 90.8, "poisson_ratio": 0.2, "elastically_stable": true, "elastic_constants_GPa": {"C11": 117, "C12": 53.5, "C13": 11.6, "C22": 232, "C23": 26.2, "C33": 52.0, "C44": 35.9, "C55": 21.6, "C66": 56.8, "C15": -9.5, "C25": -10.8, "C35": -7.8, "C46": -16.3}, "density_g_per_cm3": 2.88, "hydrostatic_bulk_modulus_GPa": 37.3, "bulk_modulus_bounds_GPa": [37.3, 64.9], "shear_modulus_bounds_GPa": [31.8, 43.6], "universal_anisotropy_index": 2.6, "bulk_over_shear_modulus": 1.36, "young_moduli_along_x_y_z_GPa": [103, 199, 46.9], "linear_compressibilities_along_x_y_z_per_TPa": [7.03, 1.06, 18.7], "longitudinal_sound_speed_km_per_s": 5.93, "transverse_sound_speed_km_per_s": 3.62, "mean_sound_speed_km_per_s": 3.99, "debye_temperature_K": 525, "minimum_lattice_thermal_conductivity_W_per_m_K": 1.4}, "measured": ["Measured: density 2.85 g/cm³ (monoclinic)."], "ground_state": {"method": "r²SCAN", "program": "dft", "energy_above_hull_meV_per_atom": 0, "magnetic_order": "none"}, "notes_on_the_results": {"notes": ["The crystal is so anisotropic that its polycrystal's moduli are only a rough guide.", "The remaining notes are on the crystal's structure and ground state.", "Learned potentials relaxed some other structures of this formula and put them higher, and DFT didn't calculate them, so one may still be lower."]}, "run_times": {"this_property": ["r²SCAN relaxation in a fixed cell for the elastic constants, 9 runs (12 atoms, 128 k-points): from 13 s (7 steps) to 46 s (8 steps) on 16 vCPUs, summing to 3.4 min."]}}